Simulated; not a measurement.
{"formula": "Li3LaCe2S6", "space_group": "C2/m", "property": "refractive index and optical absorption", "method": {"name": "r²SCAN by independent particles, moved to HSE06's gap, without excitons, local fields, phonons or spin–orbit coupling", "program": "dft", "known_error": "We have no test on magnets, and in our tests on 54 other crystals with direct gaps over 1.2 eV, it missed the refractive index measured below the gap by 3% on average."}, "notes": ["Spin–orbit coupling, which is left out, splits a partly filled f shell, and may change the gap and this spectrum markedly.", "The onsets share the error of HSE06's gap. We have no test on such magnets, and in our tests on 44 magnetic insulators of 3d metals HSE06 missed the measured gap by 0.7 eV on average.", "Coordinates of k are in the reciprocal axes of the conventional cell.", "The remaining notes are on the crystal's structure and ground state.", "r²SCAN leaves the 4f electron of trivalent Ce at the Fermi level, which can make an insulator a metal. A partly filled 4f shell has several states in r²SCAN, and a calculation can end in one that is up to 0.1 eV per atom above the lowest.", "Beside the open 4f shell of trivalent Ce, Eu or Yb, the gap in r²SCAN usually opens at the 4f levels, and was 4 to 8 times too narrow in our tests on five oxides.", "r²SCAN can choose the wrong magnetic order, or give one to a crystal that really has none."], "caution": "Some of these results are doubtful; see the notes after them.", "structure": {"cell": {"a": 7.139, "b": 12.377, "c": 6.638, "beta": 110.92}, "sites": [["Li", "2a", 0, 0, 0], ["Li", "4g", 0, 0.3281, 0], ["La", "2d", 0, 0.5, 0.5], ["Ce", "4h", 0, 0.1663, 0.5], ["S", "4i", 0.2483, 0, 0.7562], ["S", "8j", 0.2468, 0.1684, 0.2442]], "relaxed_in": "r²SCAN", "starting_structure": "a calculated one from the Alexandria database"}, "values": {"refractive_index_at_long_wavelengths": 2.16, "electronic_permittivity": 4.69, "refractive_index_at_589_nm": 2.24, "refractive_index_at_589_nm_by_polarisation": {"perpendicular to the ab plane": 2.16, "along a": 2.28, "along b": 2.28}, "birefringence_at_long_wavelengths": 0.1, "birefringence_at_589_nm": 0.119, "abbe_number": null, "onset_of_direct_absorption_at_1_per_μm_eV": 2.74, "onset_above_band_gap_eV": 0.07, "onset_of_direct_absorption_at_10_per_μm_eV": 5.11, "direct_absorption_at_589_nm_per_μm": 0, "efficiency_of_an_ideal_solar_cell_0.5_μm_thick_by_direct_absorption_percent": 7.2}, "ground_state": {"method": "r²SCAN", "program": "dft", "energy_above_hull_meV_per_atom": 48, "magnetic_order": "ferromagnetic", "kind_of_order_is_decided_in_this_method": false}, "notes_on_the_results": {"notes": ["Every transition is moved up by 2.02 eV, which makes the least direct gap 2.70 eV, as in HSE06. The band gap in HSE06 is 2.67 eV, and without phonons nothing is absorbed between the two.", "The transition across r²SCAN's least direct gap, at the zone-boundary point k = (0, 1, 0), is weak: its Kane energy 2|p|²/m is 0.03 eV, as a mean over polarisations. The first transition at that point whose mean Kane energy is 1 eV or more lies 2.49 eV higher.", "The polarisations' onsets lie close together: their spread, from where one reaches 1 per μm to where all do, is 0.07 eV.", "Up to 10 eV, the mean ε₂, smoothed by 0.1 eV, has peaks of 0.48 at 3.0 eV, 7.0 at 6.0 eV and 11 at 8.6 eV.", "The mean index rises by 0.0741 from 656 to 486 nm, for an Abbe number of 16.7, which doesn't count, since the crystal absorbs at or near those wavelengths.", "Sunlight (AM1.5G) offers 4.3 mA/cm² above the band gap of 2.67 eV, of which a film 500 nm thick on a mirror, with no reflection at its front, absorbs 3.3. With only the radiative loss of a perfect absorber with that gap, a film's efficiency would be 7.2%. That is as uncertain as the absorption near the edge.", "The shift exceeds the gap that it corrects, so the strength of the absorption near the edge is uncertain. Where that absorption is strong, the index is uncertain too, even at long wavelengths. In a magnet one shift for all transitions is crude, and those within an ion's own shell, which colour many such crystals, are missing. r²SCAN misplaces the f levels of La and Ce, so the transitions from or to them are unreliable.", "The remaining notes are on the crystal's structure and ground state.", "The magnetic order is undecided, since the lowest states are too close to rank with confidence.", "The gap depends on the order: in r²SCAN and on the same k-points, another state, with opposed spins and no net moment, has a gap that is 0.11 eV wider."]}, "run_times": {"this_property": ["HSE06 single point with band energies (12 atoms, 30 k-points, bands at 4 k-points, spin-polarised): 1.9 min on 16 vCPUs (Intel Xeon).", "r²SCAN single point with independent-particle optics, 2 runs (12 atoms, 135 k-points, spin-polarised): 46 s (1 k-point for the optics, 54 empty bands) and 12 min (88 empty bands, k·p interpolation between the k-points) on 16 vCPUs (Intel Xeon).", "Together these used 3.9 vCPU-hours."]}}